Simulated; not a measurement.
{"formula": "FrTl3Br4", "space_group": "Cmmm", "property": "relaxed structure and formation energy", "method": {"name": "r²SCAN+rVV10", "program": "our DFT code", "known_error": "On compounds with a large volume per atom in our tests, it missed measured formation enthalpies by 0.06 eV per atom and volumes by 1.7% on average."}, "notes": ["A learned potential took the relaxation's first steps, and DFT finished it. No distortion of lower symmetry was looked for, except any that an order of spins or orbitals brings, so the crystal may be unstable against one.", "The values with spin–orbit coupling rest on a further run, with no atom moved. All the others leave it out. In our tests on six compounds, our DFT code and VASP differed by 0.01 eV per atom on average in the coupling's effect on the formation energy.", "The hull is built from a list of measured and predicted phases of these elements, in the same method. Most of those were relaxed by a learned potential and then loosely by DFT, which in a few left the potential's cell as it was.", "A label such as Tl1 counts that element's sites, in the structure's order.", "The formation energy is relative to bcc Fr (a calculated form, as the solid has never been made), hcp Tl and solid Br₂.", "Our list of phases has no other structure of this formula, so none was compared.", "Nearly all the compounds of Fr from which the hull is built are copies of like elements' compounds, so a missing competing phase is likelier than usual.", "Francium has no stable isotope, so this crystal is radioactive.", "Without spin–orbit coupling, the gap in r²SCAN+rVV10 of a halide of Tl or Pb is typically about 10% too narrow.", "With spin–orbit coupling a gap in r²SCAN+rVV10 is usually too narrow, so it needn't be nearer the real one than the gap without."], "values": {"formation_energy_eV_per_atom": -1.154, "energy_above_hull_meV_per_atom": 59, "band_gap_eV": 2.84, "gap_is_direct": false, "least_direct_gap_eV": 2.93, "density_g_per_cm3": 6.11, "volume_Å3_per_atom": 39.27, "magnetic_order": "none", "formation_energy_with_spin_orbit_eV_per_atom": -1.09, "band_gap_with_spin_orbit_eV": 2.48, "least_direct_gap_with_spin_orbit_eV": 2.57, "dimensions_of_bonding": 3, "is_polar": false, "nearest_neighbours_Å": {"Tl–Br": 3.26, "Fr–Br": 3.53}, "neighbours": {"Fr": "6 Br (2 at 3.53 and 4 at 3.54 Å) [FrBr₆ octahedron, angles 85 to 95°]", "Tl1": "6 Br (4 at 3.26 and 2 at 3.27 Å) [TlBr₆ octahedron, angles 86 to 94°]", "Tl2": "6 Br at 3.40 Å [TlBr₆ octahedron, angles 86 to 94°]", "Br1": "4 Tl (2 at 3.26 and 2 at 3.40 Å) and 2 Fr at 3.54 Å", "Br2": "5 Tl (1 at 3.27 and 4 at 3.40 Å) and 1 Fr at 3.53 Å"}, "lowest_mixture_of_other_formulas": [{"formula": "TlBr", "space_group": "Pm-3m", "share_of_atoms": 0.75, "formation_energy_eV_per_atom": -0.954, "structure_is_from": "the Materials Project"}, {"formula": "FrBr", "space_group": "Pm-3m", "share_of_atoms": 0.25, "formation_energy_eV_per_atom": -1.992, "structure_is_by_analogy": true}], "energy_above_that_mixture_meV_per_atom": 59}, "structure": {"cell": {"a": 9.648, "b": 13.595, "c": 4.791}, "sites": [["Fr", "2a", 0, 0, 0], ["Tl", "2b", 0.5, 0, 0], ["Tl", "4f", 0.25, 0.25, 0.5], ["Br", "4h", 0.2702, 0, 0.5], ["Br", "4i", 0, 0.2594, 0]], "relaxed_in": "r²SCAN+rVV10", "before_relaxation": {"source": "a guess, made by putting other elements into another crystal's structure, with its cell estimated from like compounds, by learned potentials and a fit to DFT's volumes", "space_group": "Cmmm", "cell": {"a": 9.684, "b": 13.738, "c": 4.884}, "sites": [["Fr", "2a", 0, 0, 0], ["Tl", "2b", 0.5, 0, 0], ["Tl", "4f", 0.25, 0.25, 0.5], ["Br", "4h", 0.2661, 0, 0.5], ["Br", "4i", 0, 0.2574, 0]]}}, "notes_on_the_results": {"notes": ["Through its 6 Br, Tl1 shares edges with 10 Tl. Through its 6 Br, Tl2 shares edges with 8 Tl, and corners with 6 Tl (Tl–Br–Tl 173 to 176°). That count leaves out Fr.", "The relaxed crystal is itself among the listed phases, one built by analogy with a form of CsTl₃Br₄.", "No moments survive from a start with parallel spins.", "The band gap is indirect, from the zone-boundary point k = (0.5, 0.5, 0.5) to the zone-boundary point k = (0, 1, 0.5). The least direct gap lies at the zone-boundary point k = (0, 1, 0.5). Here k is in the reciprocal axes of the conventional cell."]}, "run_times": {"relaxation_and_ground_state": ["The learned potential PET-MAD, first guess at the structure, which DFT may not use (8 atoms): 14 s on 4 vCPUs (AMD EPYC).", "Our DFT code, r²SCAN+rVV10 single point, 2 runs (8 atoms): 11 s (16 k-points) and 29 s (32 k-points, spin-polarised) on 4 vCPUs (AMD EPYC).", "Our DFT code, r²SCAN+rVV10 relaxation (8 atoms, 32 k-points, 8 steps): 2.0 min on 4 vCPUs (Intel Xeon).", "Our DFT code, r²SCAN+rVV10 relaxation (8 atoms, 120 k-points, 4 steps): 28 s on 16 vCPUs (Intel Xeon).", "Our DFT code, r²SCAN+rVV10 single point with band energies (8 atoms, 32 k-points, bands at 65 k-points): 11 s on 16 vCPUs (Intel Xeon).", "Our DFT code, r²SCAN+rVV10 single point with band energies (8 atoms, 32 k-points, bands at 26 k-points): 15 s on 4 vCPUs (AMD EPYC).", "Our DFT code, r²SCAN+rVV10+SOC single point with band energies, 2 runs (8 atoms, 16 k-points): 33 s (bands at 9 k-points) and 3.4 min (with a search for the band edges over many further k-points) on 16 vCPUs (Intel Xeon).", "Together these used 86 vCPU-minutes."]}}